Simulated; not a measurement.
{"material": "amorphous Zr₇₉Si₂₁ oxide", "nominal_atomic_percent": {"O": 66.67, "Si": 7.0, "Zr": 26.33}, "how_its_cells_were_made": "The learned potential PET-MAD-S 1.6 cooled 6 melts of about 100 atoms (starting temperature 3300 to 4000 K) at 73 to 89 K/ps, with its pressure corrected to DFT's, to 45% of their starting temperature, and then to 300 K in a few ps. VASP, in r²SCAN+rVV10 without spin, then relaxed each glass's atoms and volume at 0 K. Springs kept the hot anions from pairing. So fast a quench leaves more disorder than a real glass has, and the composition may really crystallise or unmix.", "cell": "Number 5 of 6. One cell's values scatter about the glass's.", "atoms_in_the_cell": {"O": 66, "Si": 7, "Zr": 26}, "structure": {"method": "A learned potential's quench, last relaxed in r²SCAN+rVV10 by our DFT code.", "cubic_cell_side_angstrom": 10.675, "positions_angstrom": {"O": [[3.08, 10.27, 3.03], [7.38, 4.11, 5.3], [2.55, 4.59, 9.66], [2.58, 4.83, 6.85], [8.92, 6.81, 0.79], [10.01, 9.02, 6.78], [7.97, 3.84, 9.48], [4.84, 8.76, 4.06], [6.26, 0.16, 10.26], [3.0, 9.56, 7.94], [4.73, 2.71, 5.71], [0.87, 5.51, 3.91], [6.26, 5.21, 1.09], [4.75, 5.89, 9.62], [0.57, 9.85, 8.85], [0.46, 3.94, 5.87], [7.86, 8.58, 8.06], [1.04, 5.39, 1.51], [2.2, 6.91, 8.48], [9.33, 7.07, 4.23], [2.21, 2.49, 1.29], [1.9, 8.96, 5.53], [3.75, 7.22, 6.03], [4.8, 0.22, 5.01], [2.81, 2.54, 8.04], [8.79, 9.28, 10.38], [3.77, 4.58, 1.48], [10.6, 1.33, 7.59], [1.36, 10.6, 1.0], [2.55, 7.12, 0.37], [7.56, 1.36, 4.69], [3.46, 0.76, 9.74], [7.73, 2.74, 1.21], [10.35, 1.85, 1.74], [4.06, 9.01, 0.48], [8.67, 5.92, 6.49], [3.8, 6.99, 2.74], [5.66, 0.0, 2.36], [6.37, 2.54, 7.97], [9.5, 2.88, 4.18], [9.08, 4.99, 2.67], [3.32, 4.7, 4.36], [8.11, 0.51, 7.0], [8.33, 10.45, 2.15], [5.6, 3.38, 2.95], [0.97, 1.92, 9.94], [7.26, 6.16, 8.76], [2.04, 2.33, 4.02], [8.95, 3.26, 7.14], [10.39, 0.38, 4.54], [0.3, 4.8, 8.31], [5.26, 7.9, 8.01], [5.97, 6.29, 4.19], [6.15, 7.85, 2.03], [10.42, 7.33, 9.29], [5.18, 2.9, 0.2], [5.45, 5.06, 6.83], [0.21, 8.17, 1.02], [5.44, 10.52, 7.5], [6.76, 8.59, 5.7], [6.25, 8.18, 10.23], [0.8, 6.61, 6.27], [8.79, 1.31, 9.55], [2.18, 0.95, 6.2], [1.36, 8.03, 3.18], [10.15, 4.32, 10.57]], "Si": [[4.64, 10.32, 3.5], [5.28, 7.39, 3.3], [0.96, 1.47, 0.88], [5.29, 3.96, 1.49], [0.97, 5.1, 6.89], [6.75, 7.65, 8.77], [9.7, 7.97, 10.59]], "Zr": [[7.33, 4.56, 7.5], [9.92, 3.0, 8.96], [4.9, 8.98, 6.2], [5.5, 4.41, 4.72], [2.2, 8.85, 1.46], [9.35, 4.79, 4.77], [6.93, 2.08, 9.89], [8.58, 1.64, 2.74], [3.97, 6.06, 7.84], [9.41, 1.63, 5.86], [8.58, 7.86, 5.98], [4.59, 6.85, 0.59], [6.23, 1.29, 6.27], [1.23, 8.38, 7.53], [10.42, 6.7, 2.52], [9.22, 10.21, 8.44], [6.92, 9.6, 1.12], [2.14, 4.09, 2.77], [8.36, 4.75, 0.78], [2.75, 2.96, 5.87], [1.62, 0.11, 4.5], [1.89, 0.71, 8.24], [4.6, 9.86, 9.36], [2.23, 6.95, 4.65], [1.1, 5.81, 10.12], [3.19, 2.85, 10.11]]}}, "density": {"method": "The volume that VASP's r²SCAN+rVV10 gave after the learned potential's quench.", "known_error": "It was 4% from the measured density (root mean square) in 45 oxide glasses and dense films.", "g_per_cm3": 4.95}, "thermal_conductivity": {"method": "Calculated by the harmonic theory of Allen and Feldman, in r²SCAN+rVV10 without spin, by our plane-wave PAW DFT code. That relaxed the cell's atoms again at its volume, to 0.003 eV/Å, and found its force constants by perturbation theory, at 500 eV and Γ. They were interpolated to 4×4×4 wavevectors, with the long-ranged forces of the Born charges. A mode's diffusivity sums its couplings to the others by the heat flux, and we gave that sum's delta function a Gaussian's standard deviation of 1.2 meV, which is four spacings of the lower half of the modes. The modes have Bose–Einstein statistics, and the structure is frozen at every temperature. Anharmonicity, the long free paths of sound waves, any electrons' heat and a film's interfaces are left out.", "known_error": "It usually reads low, and it failed its check on films. For about 55 bulk oxide glasses at room temperature, it gave a median 0.8 of the measured value, and 0.65 to 1.1 for eight in ten. About a quarter of those were measured as diffusivities, which we multiplied by our own heat capacities. For 19 oxide and nitride films the median was 0.8 too, but that range was 0.5 to 1.6, and it predicted the changes between one laboratory's films no better than assuming none. In–Zn and In–Ga–Zn oxides read 0.45 to 0.75, and no oxide of Hf or Zr could be checked. Other temperatures are nearly unchecked, and the cold values can be much lower still, as Si₃N₄'s was at 100 K.", "at_300_k_w_per_m_k": 0.975, "along_x_y_and_z_at_300_k_w_per_m_k": [0.917, 0.95, 1.06], "by_temperature_w_per_m_k": {"100 K": 0.467, "150 K": 0.666, "200 K": 0.807, "250 K": 0.905, "300 K": 0.975, "400 K": 1.06, "500 K": 1.11, "600 K": 1.14}}, "dielectric_response": {"method": "Perturbation theory in r²SCAN+rVV10 by our DFT code, on a shifted 2×2×2 mesh, with the ions' part from the harmonic modes at Γ. One soft mode can dominate that part in a cell.", "known_error": "These weren't themselves checked against measurements. In 356 oxide cells both constants were a median 2% above those of a method in VASP, whose static constant erred by about 25% against measured oxides. That one was 1.6 to 1.8 times too high for five of nine films with much La or Zr, and only 0.4 to 0.6 of the four highest measured constants, those of Nb₂O₅, SrTa₂O₆, LaLuO₃ and a bismuth borate.", "electronic_dielectric_constant": 4.27, "static_dielectric_constant": 21.1, "mean_born_charges_e": {"O": -2.41, "Si": 3.53, "Zr": 5.16}}, "run_times": ["r²SCAN+rVV10 relaxation, perturbation theory with a field and Allen–Feldman sums in our DFT code (99 atoms): 544 s on 16 vCPUs (AMD EPYC)."]}